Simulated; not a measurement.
{"formula": "Mg2MnNi2", "space_group": "Immm", "property": "optical response and colour of a metal", "method": {"name": "r²SCAN", "program": "dft", "known_error": "In our tests on 21 metals, its reflectance near 633 nm missed the measured one by 4 percentage points in the median, but by 19 to 28 in copper, TiN and AuAl₂, and in an earlier test by 38 in VN."}, "notes": ["The spectrum is that of independent particles, without local fields or spin–orbit coupling. The free electrons' damping isn't calculated, but taken as 0.1 eV. The transitions between bands are smeared by 0.1 eV, and their lifetimes, which would smooth peaks and dips, are left out.", "A reflectance is a flat surface's at normal incidence, and the colour is that of its mirror reflection in daylight. They and ε are means over polarisations. The film is free-standing and has that mean ε, and the sunlight is AM1.5G. The sphere is far smaller than the wavelength, and a value for a range is a mean over photon energy. The dip is the lowest clear local minimum from 390 to 750 nm, and its place is only rough.", "These are the figures of the magnetic order that is given, and can change much with that order. The plasma energy and colour can be far off if the moments are false.", "The lowest plasmon is taken as the first energy at which ε₁ rises through zero with an ε₂ under 2, or under 5 if that zero is sharp. The strongest peak of energy loss can lie far higher. Over 8 eV ε₁ often grazes zero, so the plasmon can be many eV wide, and another zero could have counted. Its energy hasn't been tested against measurement.", "The remaining notes are on the crystal's structure and ground state.", "r²SCAN can give a metal moments that are too large, or that the real one lacks, and can choose the wrong order."], "values": {"unscreened_plasma_energy_of_free_electrons_eV": 5.05, "least_unscreened_plasma_energy_over_polarisations_eV": 4.77, "polarisation_of_plasmon_and_onset": "none, as they are those of the mean ε", "lowest_plasmon_eV": 12.23, "interband_onset_eV": null, "reflectance_percent": {"450 nm": 51, "550 nm": 57, "633 nm": 61, "650 nm": 62}, "permittivity_at_633_nm": {"ε1": -7.4, "ε2": 18}, "dip_in_reflectance": {"wavelength_nm": 460, "reflectance_percent": 50}, "interband_ε2": {"0.5 eV": 45, "0.75 eV": 37, "1 eV": 35, "1.25 eV": 27, "1.5 eV": 21, "2 eV": 17, "3 eV": 14, "5 eV": 4.6}, "plasmonic_quality_−ε1/ε2_at_633_nm": 0.42, "colour_CIELAB": {"L*": 80, "a*": 1, "b*": 6, "C*": 6}, "sunlight_absorbed_by_an_opaque_piece_percent": 37, "daylight_through_a_10_nm_film_percent": 28, "width_of_hyperbolic_range_eV": 0.0, "absorption_of_a_small_sphere_in_water_um2_per_um3": {"400 to 700 nm": 18, "700 to 1350 nm": 5.3}, "mean_interband_ε2_from_800_to_2500_nm": 32}, "structure": {"cell": {"a": 3.914, "b": 5.085, "c": 7.609}, "sites": [["Mg", "4i", 0, 0, 0.2968], ["Mn", "2b", 0, 0.5, 0.5], ["Ni", "4g", 0, 0.275, 0]], "relaxed_in": "r²SCAN", "starting_structure": "a calculated one from the Alexandria database"}, "ground_state": {"method": "r²SCAN", "program": "dft", "energy_above_hull_meV_per_atom": 87, "magnetic_order": "ferromagnetic"}, "notes_on_the_results": {"notes": ["The free electrons' plasma energy is 5.05 eV (5.2 along a, 5.1 along b and 4.8 along c). With the transitions between bands, the lowest plasmon lies at 12.23 eV, where the mean ε₁ rises through zero and ε₂, with the free electrons' part, is 1.0.", "The mean ε₂ of the transitions between bands is already over 1 at 0.3 eV, the lowest energy that is looked at, so no onset is given. A clear window, in which it stays under 1 just above the plasmon, is looked for only where the plasmon lies under 5 eV.", "The absorption of a small sphere of it in water has no strong, clear peak between 0.5 and 5 eV, but rises to 117 μm² per μm³ by 5 eV. The sphere's plasmon needs ε₁ near −3.5 and a small ε₂."]}, "run_times": {"this_property": ["r²SCAN single point with independent-particle optics (5 atoms, 1,536 k-points, 768-point k-mesh for the optics, 78 bands, k·p interpolation between the k-points, spin-polarised): 3.3 min on 4 vCPUs (Intel Xeon)."]}}